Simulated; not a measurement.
{"formula": "Ti7Rh", "space_group": "Immm", "property": "orbital make-up of the electronic states", "method": {"name": "r²SCAN, with Löwdin's projections of the states", "program": "our DFT code", "known_error": "In our tests on 61 crystals, our DFT code and VASP agreed within 0.05 eV on a centre and 1 point on a share nine times in ten, but another choice of orbitals often changes a share by 10 to 60% of itself, and typically moves a centre by 0.1 eV, or by 0.3 for an early metal's d and 0.7 for a metal's p."}, "notes": ["Our DFT code projects the states on free atoms' orbitals, made orthogonal by Löwdin's method, and our own script averages over energy, so counts and shares are approximate.", "A shell's centre is the mean energy of the middle 80% of its filled states, over all its element's atoms, and its marks are the means around their 10% and 90% points. Its count includes its share of the bonds, so a formally empty shell has one too.", "Energies are from the Fermi level, and states are counted down to −12 eV, or −17 for Ti 3d. A shell may have gaps between its marks, so its centre is a mean and needn't be a level. Weight in a distant band can pull a mark far out, and the centre too.", "Densities of states are of both spins, and are converged to about 5%, except beside narrow peaks and in dips. Those at the Fermi level are averaged over about 0.1 eV, so beside a steep edge they take in its tail.", "The rest of the states lies in shells that aren't named, such as most elements' outer s, or in no orbital, as between the atoms. Most metals' empty p shells aren't projected on, so their neighbours' counts and shares take in part of that weight."], "caution": "The crystal's structure or ground state is in some doubt; see the notes after the results.", "structure": {"cell": {"a": 3.091, "b": 4.525, "c": 18.902}, "sites": [["Ti", "2a", 0, 0, 0], ["Ti", "4i", 0, 0, 0.2644], ["Ti", "4j", 0.5, 0, 0.1312], ["Ti", "4j", 0.5, 0, 0.3894], ["Rh", "2c", 0.5, 0.5, 0]], "relaxed_in": "r²SCAN", "starting_structure": "a calculated one from the Alexandria database"}, "values": {"filled_shells": {"Ti 3d": {"electrons_per_atom": 2.9, "centre_eV": -1.33, "lower_mark_eV": -3.2, "upper_mark_eV": -0.3}, "Rh 4d": {"electrons_per_atom": 8.3, "centre_eV": -3.53, "lower_mark_eV": -4.4, "upper_mark_eV": -2.1}}, "states_at_the_fermi_level_per_eV_per_atom": 1.07, "mean_states_per_eV_per_atom_in_ranges_from_the_fermi_level": {"−1.5 to 0 eV": 1.21, "−0.3 to 0 eV": 1.24, "0 to 0.3 eV": 1.12, "0 to 1.5 eV": 1.4}, "shares_at_the_fermi_level_percent": {"Ti 3d": 84, "Rh 4d": 4, "the rest": 12}, "states_at_the_fermi_level_per_eV_per_atom_of_its_element": {"Ti 3d": 1.02, "Rh 4d": 0.34}}, "ground_state": {"method": "r²SCAN", "program": "our DFT code", "energy_above_hull_meV_per_atom": 48, "magnetic_order": "antiferromagnetic"}, "notes_on_the_results": {"notes": ["Within 1.5 eV of the Fermi level the density of states, per eV and atom and averaged over about 0.1 eV, is highest (1.89) at +0.85 eV. Within 1.5 eV of the Fermi level it is lowest (0.82) at the lower end of that range.", "The remaining notes are on the crystal's structure and ground state.", "Only some starts reach its moments, and DFT often gives such a metal moments that the real one lacks, so this one's may not be real."]}, "run_times": {"this_property": ["Our DFT code, r²SCAN single point with density of states (16 atoms, 7×7×7 k-mesh, 13×13×13 k-mesh for the density of states, spin-polarised): 2.8 min on 16 vCPUs (AMD EPYC)."]}}